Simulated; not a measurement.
{"title": "The binding of O–O pairs in Ir", "host": {"structure": "face-centred cubic", "space_group": "Fm-3m (225)", "sites_in_the_supercell": 108, "its_shortest_side_Å": 11.6}, "method": "Plane-wave PAW DFT in VASP 6.6.1, at 0 K and with no zero-point energy, in one periodic supercell of the ideal crystal. The learned potential PET-MAD proposed starts, and r²SCAN relaxed them. PBEsol and RPBE are single points on those structures, scaled to each one's own volume, and might themselves prefer others. All three share r²SCAN's corrections for a denser k-mesh and for elastic images. Relaxations were at a fixed lattice, at 420 eV on a 2×2×2 shifted mesh. The pairs' began shaken, and any symmetry that they nearly ended with was then made exact. The guests' values are from final single points at 500 eV, on a 4×4×4 shifted mesh, with Gaussian smearing of 0.2 eV extrapolated to none. The denser mesh is 6×6×6 shifted, with r²SCAN's density held, so VASP warns of its stress and forces, which aren't used. The potential relaxed 68 placings of the pair, and r²SCAN 5 of those: the nearest few, and the potential's lowest. So a lower form, or a bound one further apart, can have been missed. Of the forms that the potential's lowest led to, 1 lay over 0.12 eV above r²SCAN's lowest at the relaxations' settings, and went no further. Sites are compared without the correction for images, with a replaced atom going to the bulk. No run with a guest had spin.", "definitions": "A binding energy is the total energy of the two lone guests' cells, less that of the pair's cell and the perfect one, so it's positive where they attract. It's corrected for each cell's elastic energy with its periodic images, by point dipoles in an anisotropic continuum, from r²SCAN's stresses and stiffness in all three methods. Each guest is on the site that r²SCAN found lowest for it alone, of those listed as tried, and may shift in a pair. Only the lowest place of each sort is given, and another, such as a second kind of void, can lie within 0.03 eV. The host lacks only the atoms that the guests replace. No further vacancy, antisite or third guest takes part, and nothing precipitates, though any of those may lie far lower. Spins are collinear, with no spin–orbit coupling. A relaxation volume is that by which the free crystal would swell, and a moment is that in the atom's own sphere. A guest's neighbours are the host's atoms up to 0.35 Å beyond its nearest. A lone guest's offset of under 0.1 Å from its site may only be left from a shaken start.", "lab_check": "Pairs of two substitutional guests narrowly missed one of our marks against measurements. For five first-neighbour pairs of In in Cu and Ag, measured by perturbed angular correlation (tabulated by Baumvol et al., Phys. Rev. B 22, 5115), r²SCAN's mean error is 0.032 eV, or 29% of their mean binding, where the mark was 30%. But its mean error in their differences is 78% of the mean difference, where the mark was 70%. The sign is right in those five, and in five of six others of In in Ag (measured by Sternik and Królas). The sixth, In–Mn, attracts in the lab, while r²SCAN finds next to no binding. No other host, and no non-metal guest, was checked.", "known_errors": "The cell's size is probably the largest error. Going from 108 to 256 atoms moved r²SCAN's binding energy of the closest pair by 0.004 eV (2%) for Al–Al in Cu and 0.005 (10%) for Cu–Cu in Al, but by 0.08 (48%) for Ti–O in Al, whose greatest fell by 0.06 (60%). So one of under about 0.1 eV may be the cell's, even where the methods agree. Relaxing at the coarser settings can leave 0.02 eV, which is 20% of a weak binding of 0.1 eV. In five cases, denser meshes moved r²SCAN's by up to 0.024 eV (at most 14% of a case's largest), and the other two methods', with the shared correction, by up to 0.04 (at most 42%). In two, a higher cutoff with harder datasets moved them by up to 0.008 eV (5%). Those tests moved a lone guest's relaxation volume by up to 1.3 Å³ (20%). A harder search with the same potential, from another seed, found no lower pair in 6 of 6 cases. All these tests were in Al or Cu, but for one of the self-consistent mesh in Mo. Halving the smearing moves a binding energy by 0.005 eV on average (5% of a weak one), and by up to 0.025. No second code has repeated these values.", "host's_volume_per_atom_Å³": {"r²SCAN": 14.3, "PBEsol": 14.09, "RPBE": 14.69}, "lone_guests_in_r²SCAN": {"O": {"site": "off-centre in a vacancy of Ir", "other_sites_tried_eV_above_it": {"between the sites": 0.35}, "neighbours_Å": "3 Ir at 2.00", "off_its_site_Å": 1.11, "Bader_charge": -0.79, "relaxation_volume_Å³": -0.1, "principal_elastic_dipoles_eV": [-4.1, 1.8, 1.8]}}, "pairs": [{"distance_Å": 2.29, "binding_energy_eV": {"r²SCAN": 0.705, "PBEsol": 0.755, "RPBE": 0.756}, "of_which_the_corrections_eV": {"for_images": -0.001, "to_the_densest_mesh": 0.023}, "r²SCAN": {"their_sites'_distance_Å": 2.72, "shared_neighbours": 0, "change_in_relaxation_volume_Å³": 0.0, "host's_largest_move_Å": 0.14, "first O": {"neighbours_Å": "1 Ir at 1.91, 1 Ir at 1.93", "off_its_site_Å": 1.34, "Bader_charge": -0.73}, "second O": {"neighbours_Å": "1 Ir at 1.98, 1 Ir at 1.99, 1 Ir at 2.00", "off_its_site_Å": 1.18, "Bader_charge": -0.77}}}, {"distance_Å": 2.41, "binding_energy_eV": {"r²SCAN": 0.623, "PBEsol": 0.67, "RPBE": 0.669}, "of_which_the_corrections_eV": {"for_images": 0.002, "to_the_densest_mesh": 0.025}, "r²SCAN": {"their_sites'_distance_Å": 2.72, "shared_neighbours": 0, "change_in_relaxation_volume_Å³": -0.1, "host's_largest_move_Å": 0.14, "first O": {"neighbours_Å": "2 Ir at 1.94", "off_its_site_Å": 1.45, "Bader_charge": -0.74}, "second O": {"neighbours_Å": "1 Ir at 1.98, 2 Ir at 1.99", "off_its_site_Å": 1.21, "Bader_charge": -0.78}}}, {"distance_Å": 3.05, "binding_energy_eV": {"r²SCAN": 0.325, "PBEsol": 0.28, "RPBE": 0.303}, "of_which_the_corrections_eV": {"for_images": 0.001, "to_the_densest_mesh": 0.017}, "r²SCAN": {"their_sites'_distance_Å": 3.85, "shared_neighbours": 0, "change_in_relaxation_volume_Å³": 0.8, "host's_largest_move_Å": 0.13, "first O": {"neighbours_Å": "2 Ir at 1.99, 1 Ir at 2.01", "off_its_site_Å": 1.17, "Bader_charge": -0.8}, "second O": {"neighbours_Å": "2 Ir at 1.99, 1 Ir at 2.01", "off_its_site_Å": 1.17, "Bader_charge": -0.8}}}, {"distance_Å": 5.82, "binding_energy_eV": {"r²SCAN": 0.08, "PBEsol": 0.059, "RPBE": 0.075}, "of_which_the_corrections_eV": {"for_images": -0.001, "to_the_densest_mesh": 0.018}, "r²SCAN": {"their_sites'_distance_Å": 4.72, "shared_neighbours": 0, "change_in_relaxation_volume_Å³": 0.3, "host's_largest_move_Å": 0.13, "first O": {"neighbours_Å": "2 Ir at 2.00, 1 Ir at 2.01", "off_its_site_Å": 1.13, "Bader_charge": -0.79}, "second O": {"neighbours_Å": "2 Ir at 2.00, 1 Ir at 2.01", "off_its_site_Å": 1.12, "Bader_charge": -0.8}}}], "greatest_binding_energy_of_these_eV": {"r²SCAN": 0.705, "PBEsol": 0.755, "RPBE": 0.756}, "the_methods'_agreement": {"the_closest_form": "attracts in r²SCAN, PBEsol and RPBE", "each_method's_lowest_form": "attracts in r²SCAN, PBEsol and RPBE", "methods_that_prefer_another_form_than_r²SCAN's_by_over_0.02_eV": "none"}, "pairing_constant": {"about": "The number of pairs over the product of the lone guests' numbers, all three counted per host atom, in a dilute solution at equilibrium. It's summed over the listed forms that bind, each by its number of orientations, and has no vibrational or magnetic entropy, so it's good only to an order of magnitude at best. It's less sure where a lone guest rattles on its site, as F does in Cu, whose 24 orientations could as well count as one. The guests may not move fast enough to reach it.", "log10_at_100_°C": {"r²SCAN": 9.4, "PBEsol": 10.1, "RPBE": 10.1}, "log10_at_400_°C": {"r²SCAN": 5.2, "PBEsol": 5.6, "RPBE": 5.6}}, "atoms_near_r²SCAN's_lowest_pair_Å": "O 0.00 0.00 0.00; O -0.42 -1.78 1.38; Ir -1.17 0.87 -1.24; Ir 0.89 -1.15 -1.27; Ir 0.87 -1.01 2.67; Ir -1.22 -3.09 2.66; Ir 0.86 -3.09 0.60; Ir -3.05 -1.11 2.61; Ir -1.13 0.84 2.63; Ir -3.05 -3.04 0.68; Ir -1.13 -3.05 -1.26; Ir -1.11 2.73 0.71; Ir 2.76 -1.11 0.69; Ir 0.83 2.74 -1.23; Ir 2.75 0.82 -1.23; Ir -3.02 0.80 0.71; Ir -1.13 -1.11 4.53; Ir -1.13 -4.97 0.68; Ir 0.83 0.82 -3.15", "doubts": ["Each guest replaces an atom of its own. The two weren't tried in place of a single atom, which may be lower.", "Some of these results are doubtful; see the notes after them."], "notes_on_the_results": {"doubts": ["Alone, O is in effect an interstitial bound to a vacancy, so part of a binding may be to the vacancy.", "r²SCAN's binding energy is still +0.08 eV in the farthest form, so further shells, and the guests' periodic images, may matter too."]}, "run_times": ["a reference's energy against its size, by r²SCAN in VASP (1 atoms): 72 s on 32 vCPUs (AMD EPYC).", "a reference's energy against its size, by PBEsol in VASP (1 atoms): 39 s on 32 vCPUs (AMD EPYC).", "a reference's energy against its size, by RPBE in VASP (1 atoms): 39 s on 32 vCPUs (AMD EPYC).", "a relaxation by r²SCAN at the quick settings, in VASP, 11 runs (108 to 109 atoms): 676 to 3,599 s each on 32 vCPUs (AMD EPYC, Intel Xeon).", "the strained host, for its stiffness, by r²SCAN in VASP, 6 runs (1 atoms): 313 to 358 s each on 32 vCPUs (AMD EPYC, Intel Xeon).", "tests of the perfect cell for a distortion and a moment, by r²SCAN in VASP (108 atoms): 4,508 s on 32 vCPUs (AMD EPYC).", "a single point by r²SCAN at the final settings, and on a denser mesh with its density held, in VASP, 7 runs (108 to 109 atoms): 1,822 to 25,638 s each on 32 vCPUs (AMD EPYC, Intel Xeon).", "a search with the learned potential PET-MAD, 5 runs: 44 to 297 s each on 8 vCPUs (AMD EPYC, Intel Xeon).", "a single point by PBEsol at the final settings, in VASP, 6 runs (108 atoms): 328 to 7,808 s each on 32 vCPUs (AMD EPYC).", "a single point by RPBE at the final settings, in VASP, 6 runs (108 atoms): 547 to 6,435 s each on 32 vCPUs (AMD EPYC)."]}